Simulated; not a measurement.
{"formula": "NaBa3RhO6", "space_group": "R-3c", "property": "magnetic ground state among collinear orders", "method": {"name": "r²SCAN", "program": "dft", "known_error": "On oxides and halides that come out as metals without a U in our tests, it told rightly whether a magnet has a net moment or is an antiferromagnet in 25 of 44, and gave moments to 32 of 38 that have no magnetic order. Its competing phases and elements may have used any of our builds. Put on one zero, their energies agreed within 0.13 meV per atom in nine of ten, but about one magnetic run in fifty ended in another state."}, "notes": ["The moments are spins alone, and a site's is that within a sphere whose radius is about 0.4 of its atom's shortest bond. That holds only a third to three quarters of a 4d or 5d ion's spin.", "Without a U, r²SCAN can turn an insulating oxide or halide with moments into a metal.", "r²SCAN can give a metal moments that are too large, or that the real one lacks, and can choose the wrong order."], "caution": "Some of these results are doubtful; see the notes after them.", "values": {"magnetic_order": "ferromagnetic", "kind_of_order_is_decided_in_this_method": true, "net_moment_μB_per_formula_unit": 2.0, "magnetisation_T": 0.13, "site_moments_μB": {"Rh": 0.92, "O": [0.2, 0.08]}, "spin_polarisation_at_fermi_level_percent": -100, "whole_band_gap_of_the_insulating_spin_eV": 2.76, "list_of_orders": [{"order": "parallel spins", "energy_meV_per_magnetic_atom": 0}, {"order": "spins opposed in all of the Rh–Rh pairs at 5.93 Å, 1/3 at 6.17 Å and 2/3 at 7.05 Å", "energy_meV_per_magnetic_atom": 8.2}, {"order": "spins opposed in none of the Rh–Rh pairs at 5.93 Å, 2/3 at 6.17 Å and 2/3 at 7.05 Å", "energy_meV_per_magnetic_atom": 8.5}, {"order": "spins opposed in half of the Rh–Rh pairs at 5.93 Å, half at 6.17 Å and 1/3 at 7.05 Å", "energy_meV_per_magnetic_atom": 10.4}]}, "structure": {"cell": {"a": 10.116, "c": 11.875}, "sites": [["Na", "6a", 0, 0, 0.25], ["Ba", "18e", 0.3582, 0, 0.25], ["Rh", "6b", 0, 0, 0], ["O", "36f", 0.0173, 0.1674, 0.4012]], "relaxed_in": "r²SCAN", "starting_structure": "a calculated one from the Open Quantum Materials Database"}, "ground_state": {"method": "r²SCAN", "program": "dft", "energy_above_hull_meV_per_atom": 0}, "notes_on_the_results": {"notes": ["By their coarse meshes of k-points, the list's energies can be several meV off.", "The polarisation is averaged over about 0.1 eV, and is negative since it favours the minority spin.", "This is the lowest state found from nine collinear starts. The list's distances and energies, per Rh, are from rougher runs with fewer k-points, on the structure to which parallel spins first relaxed. With the two compared states relaxed and with the full k-points, the best other state lies 4.5 meV per Rh higher. The list leaves out further states, from +12.6 up.", "Parallel spins gain 19.0 meV per Rh on leaving the crystal's symmetry, under which the electrons share a degenerate level's orbitals equally. That comes from filling some of those orbitals rather than others, together with the distortion, and mostly from the filling if the atoms hardly move.", "A distortion to a lower symmetry strains the crystal by up to 0.4% and shifts atoms by up to 0.05 Å, which is averaged out in the structure that is given. Before that averaging, Rh has 6 O (2 at 1.95 and 4 at 2.02 Å).", "It is a half-metal, with its gap in the majority spin.", "The ground state leaves out spin–orbit coupling, which is strong on Rh, and can change or remove the moments, and with them the order and any gap."]}}